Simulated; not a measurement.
{"material": "amorphous SiO₂/largely crystalline HfO₂ with an oxide layer of 75% Ge and 25% Mg", "family": "dipole layers between amorphous silica and largely crystalline hafnia", "design": {"dopant": "Mg", "codopant": "Ge", "share": 75}, "added_cations_1e14_per_cm2": {"Ge": 5.44, "Mg": 1.81}, "method": "Learned potentials made this structure. NEP89 quenched the two films, and PET-MAD relaxed them, and then, with every mass set to 25 u, melted the middle of the stack at 5000 K, held it at 3200 K for 4.5 ps, cooled it to 1400 K in 9 ps and then to 100 K, and relaxed it. r²SCAN at 500 eV (PAW, Γ point, dipole correction) then relaxed it for up to 12 steps, towards 0.12 eV/Å. Atoms tagged 0 stayed where the potentials put them, and those tagged 2 moved as one body. The undoped stacks' and crystalline oxides' values were calculated beforehand in the DFT code, with the same PAW files. A threshold shift is the vacuum step of a blank, which is the same stack with a layer of HfO₂, less this stack's.", "check_against_measurements": "This method missed its check: for six elements, differences between mean shifts were 0.32 V off, where 0.25 was allowed and predicting no change gives 0.44. That supports a large change's direction, and not its size. The other quantities are unchecked. No measured shift was compared for Ge.", "limits": "There is no silicon channel, gate metal or fixed charge, and the layer was put at the interface by hand. The potentials have no explicit long-range electrostatics. PET-MAD's energies favour large dipoles more than r²SCAN's do, so it probably exaggerates differences between layers. The slab's free faces can set its gap. The melt's height is fixed by an assumed volume for each oxide, which the added thickness mostly repeats.", "note": "This is one small glass. Its step scatters from glass to glass by 0.6 to 1.2 V, depending on the layer, so only the mean of many is a prediction. A state's shares are as the DFT code divides it among the atoms, and another division would give other shares.", "zero_of_the_shifts": "The blank only adds HfO₂ to HfO₂, which should shift nothing, yet its vacuum step lies 0.26 ± 0.05 V from that of the stack with no layer, for an unknown cause. So the zero of these shifts is unsure by about that much, and those from the blank were mostly more negative than the measured ones. This layer's mean shift is negative from the blank and positive from the stack with no layer, so the calculation doesn't show which way it moves a threshold.", "threshold_shift_of_all_cells_V": {"mean": -0.193, "standard_error": 0.07, "cells": 127, "mean_from_the_stack_with_no_layer": 0.063}, "r2SCAN": {"vacuum_step_hafnia_less_silica_eV": -0.971, "slab_gap_eV": 4.1, "highest_filled_state_shares": {"O": 0.93, "Si": 0.07, "Hf": 0.0, "Ge": 0.0, "Mg": 0.0}, "lowest_empty_state_shares": {"O": 0.56, "Si": 0.03, "Hf": 0.26, "Ge": 0.14, "Mg": 0.01}, "threshold_shift_V": -0.637, "largest_force_left_eV_per_angstrom": 0.089, "dopants": {"Ge": {"effective_coordination_number": 4.1, "oxygen_bond_angstrom": 1.757, "share_of_its_oxygens_on_Si": 0.33, "share_of_its_oxygens_on_Hf": 0.48}, "Mg": {"effective_coordination_number": 5.38, "oxygen_bond_angstrom": 2.111, "share_of_its_oxygens_on_Si": 0.17, "share_of_its_oxygens_on_Hf": 0.75}}, "Si_O_Si_bridges": 43, "oxygens_on_one_Si": 9, "O_O_bonds": 0}, "structure_from_the_learned_potentials": {"cell_angstrom": [10.5, 10.5, 29.0], "elements": "O O O Si O Si O Si O O O Si Si O Si O Si O O Si O O O Si Si O O O Si Si O Si O Si O Si O Si O Si O O Si O Si O O O O Si O O O O O O O O O O Si O Si O Si O O O O O Si O Hf Hf O Hf O O O O O O Hf O Hf Hf O Hf O Hf O O O O O Hf Hf Hf O O Hf O Hf O O O O Hf Hf O O O Hf O O O Hf O O Hf O O O Hf O O O O O O Hf O Hf O O O Hf O O Hf O O Hf O O Ge O Ge O O Mg O O O Ge Ge O Mg Ge O O O Ge O O O", "tags": "1110100110100011111010010000001110010101011001001011010100111100100011102221121221221211112211121112121211212121221211222122212121112122121212211111111111111111111111", "positions_angstrom": [[2.529, 5.843, 9.993], [1.814, 7.03, 12.45], [4.463, 0.393, 9.905], [3.048, 6.274, 8.576], [8.638, 6.402, 13.995], [3.704, 4.766, 6.11], [3.866, 1.414, 7.621], [4.136, 0.097, 11.46], [2.89, 6.174, 14.963], [5.513, 8.206, 5.496], [5.617, 5.873, 10.086], [8.765, 9.824, 6.428], [5.03, 0.634, 8.438], [2.208, 0.648, 5.672], [1.328, 1.1, 12.006], [5.059, 9.325, 11.841], [5.638, 7.196, 9.136], [7.442, 2.376, 12.185], [8.55, 1.632, 9.934], [8.962, 6.721, 6.62], [8.588, 8.854, 14.885], [8.94, 5.704, 7.899], [10.147, 10.12, 5.584], [9.483, 7.819, 13.99], [7.987, 1.631, 8.415], [7.657, 6.452, 5.649], [0.04, 3.918, 9.056], [5.44, 9.821, 7.546], [5.764, 9.775, 5.939], [8.961, 4.293, 8.696], [2.563, 0.055, 11.792], [6.568, 8.828, 11.516], [1.393, 2.107, 10.688], [3.611, 1.467, 6.02], [2.461, 5.691, 5.507], [6.969, 6.506, 13.672], [8.666, 0.412, 7.618], [8.378, 2.865, 10.989], [1.766, 6.825, 7.754], [0.943, 9.196, 9.181], [6.324, 6.992, 7.693], [8.038, 4.197, 10.05], [2.408, 5.794, 11.584], [6.371, 1.542, 8.488], [6.106, 6.777, 6.088], [5.186, 3.581, 11.248], [8.414, 3.063, 7.766], [5.112, 5.533, 5.684], [9.976, 9.294, 9.869], [1.471, 6.856, 6.145], [6.492, 8.262, 9.991], [2.101, 8.665, 9.992], [4.819, 0.511, 5.344], [7.988, 0.772, 16.212], [8.879, 8.308, 7.024], [3.917, 5.641, 12.162], [3.632, 4.993, 7.731], [3.628, 3.132, 5.698], [2.782, 8.902, 14.618], [9.796, 3.252, 11.608], [9.488, 9.589, 11.433], [7.866, 9.828, 11.456], [1.202, 9.896, 6.09], [1.726, 8.403, 5.611], [5.322, 5.171, 11.503], [1.096, 9.805, 7.695], [4.09, 7.516, 8.774], [7.354, 10.024, 5.612], [6.48, 5.341, 12.635], [1.382, 4.546, 11.629], [0.578, 3.521, 10.647], [10.402, 6.494, 5.878], [4.124, 9.373, 23.222], [9.38, 9.368, 23.234], [5.27, 0.62, 23.656], [3.081, 9.963, 16.221], [1.844, 5.812, 17.866], [0.344, 2.368, 21.838], [1.697, 7.544, 19.884], [5.596, 5.872, 21.837], [5.266, 4.123, 23.651], [9.831, 9.223, 17.42], [4.12, 5.87, 23.222], [8.126, 2.368, 21.651], [8.231, 9.442, 19.55], [1.461, 0.62, 22.12], [4.428, 5.893, 17.77], [5.628, 7.562, 18.193], [6.906, 4.36, 20.025], [8.369, 5.872, 19.527], [0.347, 9.37, 21.839], [8.121, 5.872, 21.651], [4.232, 3.956, 19.43], [1.653, 4.332, 19.995], [1.503, 1.843, 13.402], [1.456, 7.619, 22.116], [5.926, 4.114, 18.216], [3.13, 2.184, 19.599], [6.918, 7.633, 19.914], [2.83, 0.625, 23.595], [0.419, 7.624, 18.27], [0.023, 7.614, 23.649], [3.134, 5.828, 19.527], [5.266, 7.62, 23.653], [7.045, 5.895, 17.912], [7.059, 0.517, 20.079], [8.084, 0.62, 23.613], [2.965, 4.848, 16.32], [4.121, 2.37, 23.224], [6.422, 6.463, 15.158], [2.869, 5.866, 21.633], [9.498, 0.487, 19.399], [1.457, 4.118, 22.117], [2.875, 9.381, 21.634], [1.789, 2.488, 18.233], [5.601, 9.373, 21.843], [8.336, 2.177, 19.522], [4.629, 3.537, 16.684], [2.826, 4.121, 23.59], [9.378, 2.366, 23.234], [0.341, 5.867, 21.834], [9.706, 2.396, 17.732], [8.081, 7.621, 23.607], [6.712, 4.121, 22.133], [0.023, 4.117, 23.652], [4.271, 7.61, 19.72], [2.874, 2.368, 21.633], [7.258, 8.942, 17.647], [2.827, 7.622, 23.585], [1.764, 0.527, 20.024], [3.15, 9.413, 19.47], [4.165, 0.594, 19.146], [9.375, 5.866, 23.233], [9.503, 7.71, 19.666], [8.08, 4.119, 23.607], [8.13, 9.378, 21.652], [0.467, 4.075, 18.272], [0.027, 0.617, 23.654], [9.414, 4.074, 19.623], [6.716, 0.621, 22.137], [4.328, 8.928, 17.494], [5.6, 2.37, 21.843], [6.711, 7.621, 22.134], [1.082, 3.956, 16.202], [4.472, 0.754, 15.672], [5.763, 2.558, 12.532], [4.704, 1.217, 12.484], [4.515, 2.418, 15.307], [6.883, 2.425, 18.257], [5.709, 3.022, 14.206], [7.988, 5.671, 16.102], [9.723, 8.355, 12.484], [2.943, 3.166, 14.94], [6.842, 7.823, 12.737], [8.77, 2.374, 16.188], [2.025, 7.428, 14.129], [10.4, 0.306, 11.955], [0.623, 0.694, 18.154], [8.411, 9.609, 16.441], [9.758, 5.945, 17.805], [1.579, 0.888, 16.126], [7.795, 3.784, 16.177], [1.221, 2.334, 15.104], [1.823, 9.323, 17.889], [0.378, 7.534, 14.781], [9.946, 2.27, 14.911]]}, "structure_after_r2SCAN": {"cell_angstrom": [10.5, 10.5, 29.0], "elements": "O O O Si O Si O Si O O O Si Si O Si O Si O O Si O O O Si Si O O O Si Si O Si O Si O Si O Si O Si O O Si O Si O O O O Si O O O O O O O O O O Si O Si O Si O O O O O Si O Hf Hf O Hf O O O O O O Hf O Hf Hf O Hf O Hf O O O O O Hf Hf Hf O O Hf O Hf O O O O Hf Hf O O O Hf O O O Hf O O Hf O O O Hf O O O O O O Hf O Hf O O O Hf O O Hf O O Hf O O Ge O Ge O O Mg O O O Ge Ge O Mg Ge O O O Ge O O O", "tags": "1110100110100011111010010000001110010101011001001011010100111100100011102221121221221211112211121112121211212121221211222122212121112122121212211111111111111111111111", "positions_angstrom": [[2.497, 5.806, 9.958], [1.716, 6.902, 12.343], [4.475, 0.349, 9.894], [3.048, 6.274, 8.576], [8.605, 6.329, 13.913], [3.704, 4.766, 6.11], [3.866, 1.414, 7.621], [4.138, 0.064, 11.444], [2.859, 6.2, 14.804], [5.513, 8.206, 5.496], [5.639, 5.87, 10.039], [8.765, 9.824, 6.428], [5.03, 0.634, 8.438], [2.208, 0.648, 5.672], [1.306, 1.01, 11.897], [5.06, 9.305, 11.858], [5.636, 7.206, 9.121], [7.448, 2.384, 12.176], [8.55, 1.622, 9.931], [8.962, 6.721, 6.62], [8.516, 8.821, 14.677], [8.94, 5.704, 7.899], [10.147, 10.12, 5.584], [9.435, 7.749, 13.868], [7.987, 1.631, 8.415], [7.657, 6.452, 5.649], [0.04, 3.918, 9.056], [5.44, 9.821, 7.546], [5.764, 9.775, 5.939], [8.961, 4.293, 8.696], [2.572, 0.004, 11.755], [6.555, 8.817, 11.484], [1.332, 1.975, 10.55], [3.611, 1.467, 6.02], [2.461, 5.691, 5.507], [6.939, 6.446, 13.586], [8.666, 0.412, 7.618], [8.397, 2.857, 10.985], [1.766, 6.825, 7.754], [0.91, 9.162, 9.158], [6.324, 6.992, 7.693], [8.055, 4.194, 10.059], [2.413, 5.688, 11.537], [6.371, 1.542, 8.488], [6.106, 6.777, 6.088], [5.2, 3.548, 11.115], [8.414, 3.063, 7.766], [5.112, 5.533, 5.684], [9.918, 9.22, 9.792], [1.471, 6.856, 6.145], [6.47, 8.296, 9.95], [2.058, 8.655, 9.996], [4.819, 0.511, 5.344], [7.864, 0.775, 15.906], [8.879, 8.308, 7.024], [3.931, 5.602, 12.098], [3.632, 4.993, 7.731], [3.628, 3.132, 5.698], [2.654, 8.923, 14.37], [9.829, 3.209, 11.588], [9.458, 9.508, 11.359], [7.853, 9.811, 11.444], [1.202, 9.896, 6.09], [1.726, 8.403, 5.611], [5.327, 5.128, 11.424], [1.096, 9.805, 7.695], [4.09, 7.516, 8.774], [7.354, 10.024, 5.612], [6.482, 5.265, 12.559], [1.495, 4.366, 11.576], [0.597, 3.43, 10.595], [10.402, 6.494, 5.878], [4.033, 9.364, 22.942], [9.29, 9.36, 22.954], [5.18, 0.612, 23.376], [2.959, 9.967, 15.98], [1.717, 5.804, 17.613], [0.254, 2.36, 21.557], [1.596, 7.542, 19.604], [5.506, 5.863, 21.557], [5.176, 4.114, 23.371], [9.686, 9.246, 17.206], [4.029, 5.861, 22.941], [8.036, 2.36, 21.371], [8.141, 9.446, 19.278], [1.371, 0.612, 21.839], [4.315, 5.874, 17.512], [5.519, 7.554, 17.912], [6.821, 4.312, 19.755], [8.263, 5.883, 19.268], [0.257, 9.361, 21.559], [8.031, 5.863, 21.37], [4.132, 3.958, 19.186], [1.553, 4.33, 19.724], [1.445, 1.813, 13.25], [1.366, 7.61, 21.835], [5.832, 4.108, 17.958], [3.026, 2.184, 19.312], [6.827, 7.638, 19.646], [2.74, 0.616, 23.315], [0.316, 7.624, 17.99], [-0.067, 7.606, 23.369], [3.037, 5.826, 19.265], [5.176, 7.612, 23.372], [6.933, 5.887, 17.694], [6.954, 0.509, 19.791], [7.994, 0.612, 23.332], [2.864, 4.83, 16.112], [4.031, 2.361, 22.944], [6.38, 6.462, 15.063], [2.779, 5.858, 21.352], [9.396, 0.503, 19.155], [1.367, 4.11, 21.837], [2.785, 9.372, 21.354], [1.669, 2.499, 17.97], [5.511, 9.364, 21.562], [8.207, 2.183, 19.247], [4.476, 3.472, 16.517], [2.736, 4.113, 23.31], [9.288, 2.357, 22.954], [0.251, 5.858, 21.554], [9.58, 2.389, 17.472], [7.991, 7.612, 23.327], [6.621, 4.112, 21.853], [-0.067, 4.108, 23.372], [4.176, 7.608, 19.448], [2.784, 2.359, 21.353], [7.126, 8.953, 17.385], [2.737, 7.614, 23.304], [1.674, 0.521, 19.742], [3.041, 9.401, 19.192], [4.03, 0.585, 18.801], [9.285, 5.858, 22.953], [9.414, 7.701, 19.394], [7.99, 4.111, 23.327], [8.04, 9.369, 21.371], [0.352, 4.077, 18.018], [-0.063, 0.609, 23.374], [9.311, 4.092, 19.35], [6.626, 0.613, 21.856], [4.2, 8.892, 17.204], [5.51, 2.362, 21.563], [6.621, 7.613, 21.854], [0.953, 3.965, 15.952], [4.352, 0.74, 15.424], [5.757, 2.56, 12.435], [4.702, 1.218, 12.425], [4.389, 2.407, 15.104], [6.768, 2.408, 17.969], [5.605, 3.086, 14.077], [8.008, 5.679, 15.972], [9.7, 8.232, 12.351], [2.836, 3.182, 14.735], [6.84, 7.738, 12.625], [8.639, 2.384, 15.931], [1.941, 7.41, 13.979], [10.398, 0.193, 11.886], [0.51, 0.699, 17.894], [8.283, 9.625, 16.198], [9.615, 5.957, 17.496], [1.456, 0.892, 15.92], [7.681, 3.803, 15.941], [1.094, 2.349, 14.909], [1.699, 9.299, 17.616], [0.317, 7.497, 14.697], [9.828, 2.278, 14.666]]}, "run_times": ["melt and quench of 2 cells with the learned potential PET-MAD, 64 runs (166 atoms): 1,960 to 6,501 s each on 4 vCPUs (AMD EPYC, Intel Xeon).", "r²SCAN relaxation, 128 runs (166 atoms): 92 to 930 s each on 16 vCPUs (AMD EPYC, Intel Xeon).", "HSE06 single point, 4 runs (166 atoms): 463 to 975 s each on 16 vCPUs (AMD EPYC, Intel Xeon)."]}